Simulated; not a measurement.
{"formula": "LaMnO3", "space_group": "Pm-3m", "property": "orbital make-up of the electronic states", "method": {"name": "r²SCAN+U (U = 1.7 eV on Mn), with Löwdin's projections of the states", "program": "our DFT code", "known_error": "In our tests on eleven compounds of Cr to Ni, VASP's U, which acts on other orbitals than our DFT code's, gave the d states 1 to 9 points more of the valence edge, in one made the lowest empty state another band's, and moved the d states' centre up by up to 0.4 eV and the anion's p down by up to 0.6 in the five where those were compared, while another choice of orbitals often changes a share by 10 to 60% of itself."}, "notes": ["Our DFT code projects the states on free atoms' orbitals, made orthogonal by Löwdin's method, and our own script averages over energy, so counts and shares are approximate.", "A shell's centre is the mean energy of the middle 80% of its filled states, over all its element's atoms, and its marks are the means around their 10% and 90% points. Its count includes its share of the bonds, so a formally empty shell has one too.", "What a shell has below the lowest energy that is counted, as in the 2s bands of N, O and F, is left out, so its count can be short.", "Energies are from the Fermi level, and states are counted down to −12 eV. A shell may have gaps between its marks, so its centre is a mean and needn't be a level. Weight in a distant band can pull a mark far out, and the centre too.", "The U lowers the filled states of the shell that it acts on and raises the empty ones, so these figures depend on its size.", "Densities of states are of both spins, and are converged to about 5%, except beside narrow peaks and in dips. Those at the Fermi level are averaged over about 0.1 eV, so beside a steep edge they take in its tail.", "The rest of the states lies in shells that aren't named, such as most elements' outer s, or in no orbital, as between the atoms. Most metals' empty p shells aren't projected on, so their neighbours' counts and shares take in part of that weight.", "The d shell of La is wide enough to take in part of the neighbours' states, so its weight in the filled states and at the Fermi level can be too high.", "The f shell of La is empty in the free atom, so its count is mixed in from other states, and its weight in the filled states and at the Fermi level depends much on the projection.", "The remaining notes are on the crystal's structure and ground state.", "r²SCAN+U can choose the wrong magnetic order, or give one to a crystal that really has none."], "caution": "The crystal's structure or ground state is in some doubt; see the notes after the results.", "values": {"filled_shells": {"La 5d": {"electrons_per_atom": 1.1, "centre_eV": -5.19, "lower_mark_eV": -7.0, "upper_mark_eV": -3.1}, "La 4f": {"electrons_per_atom": 0.2, "centre_eV": -4.19, "lower_mark_eV": -6.5, "upper_mark_eV": -2.8}, "Mn 3d": {"electrons_per_atom": 4.9, "centre_eV": -4.81, "lower_mark_eV": -7.2, "upper_mark_eV": -1.8}, "O 2p": {"electrons_per_atom": 5.0, "centre_eV": -4.89, "lower_mark_eV": -7.1, "upper_mark_eV": -3.0}}, "states_at_the_fermi_level_per_eV_per_atom": 0.098, "mean_states_per_eV_per_atom_in_ranges_from_the_fermi_level": {"−1.5 to 0 eV": 0.092, "−0.3 to 0 eV": 0.087, "0 to 0.3 eV": 0.1, "0 to 1.5 eV": 0.16}, "shares_at_the_fermi_level_percent": {"Mn 3d": 52, "O 2p": 38, "La 4f": 1, "La 5d": 1, "the rest": 8}, "states_at_the_fermi_level_per_eV_per_atom_of_its_element": {"La 5d": 0.003, "La 4f": 0.006, "Mn 3d": 0.26, "O 2p": 0.062}}, "structure": {"cell": {"a": 3.907}, "sites": [["La", "1a", 0, 0, 0], ["Mn", "1b", 0.5, 0.5, 0.5], ["O", "3c", 0, 0.5, 0.5]], "relaxed_in": "r²SCAN+U (U = 1.7 eV on Mn)", "starting_structure": "a calculated one from the Alexandria database"}, "ground_state": {"method": "r²SCAN+U", "program": "our DFT code", "energy_above_hull_meV_per_atom": 50, "magnetic_order": "ferromagnetic", "kind_of_order_is_decided_in_this_method": false}, "notes_on_the_results": {"notes": ["Within 1.5 eV of the Fermi level the density of states, per eV and atom and averaged over about 0.1 eV, is highest (0.69) at the upper end of that range. Within 1.5 eV of the Fermi level it is lowest (0.078) at −0.65 eV.", "The remaining notes are on the crystal's structure and ground state.", "The crystal lies 50 meV per atom above another structure of this formula, a measured one (COD 1006141) in space group Pnma.", "The Mn ions lie on a symmetry axis and, by a rough count from the net moment, may have their d level partly filled, and no run started from a Jahn–Teller distortion that alternates from ion to ion. So r²SCAN+U could have missed a gap that needs such a distortion, or an order of the orbitals or charges.", "The electrons with a U may settle in several states, and this is the lowest that a search found in this cell.", "The crystal comes out as a metal with its U, which suits insulators: a U favours moments, and an order of charges or orbitals that would open a gap can be missed."]}, "run_times": {"this_property": ["Our DFT code, r²SCAN+U single point with density of states (5 atoms, 9×9×9 k-mesh, 17×17×17 k-mesh for the density of states, spin-polarised): 19 s on 4 vCPUs (Intel Xeon)."]}}